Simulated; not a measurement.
{"material": "amorphous Si₂Ta₂O₉ on monolayer MoTe₂", "family": "amorphous insulators on monolayer channels", "design": {"channel": "MoTe2", "host": "Si", "guest": "Ta", "share": 0.5, "nitrogen": 0}, "what": "one cell of amorphous Si₂Ta₂O₉", "formula": "Ta16O72Si16", "method": "Quenched from the melt with the learned potential PET-MAD, which also gave the vibrations, and relaxed with its cell in r²SCAN (our DFT code). The gap with vibrations is from one snapshot, so its difference from the gap at rest is noisy. A gap is at Γ. It passes over one filled level for every 20 anions, and up to as many empty ones that are spread over fewer than ten atoms. The optical permittivity is from r²SCAN in VASP.", "check_against_measurements": {"summary": "This method failed its check, against 20 barriers for holes by photoemission on MoS₂ and WS₂ of one or more layers. A change of insulator was 1.31 eV off (root mean square), where 0.5 was allowed and predicting no change gives 1.28. The values were 1.0 eV off, and the worst, one each of TiO₂ and ZnO, 2.5 eV. Three changes of channel on silica were 0.95 eV off, against 0.57. Six conduction edges by internal photoemission were from 0.4 eV too low to 1.4 eV too high. These figures are from before hydrogen was tethered to the anions in the melt. The channel's gap, which the barrier for electrons subtracts, is unchecked, as are the density, the permittivity and the bonds.", "properties": {}}, "caveats": ["By our own rule, a cell is partly crystallised if its cations' strongest Bragg peak is over half a perfect crystal's. Glassy ones have 0.15 to 0.4 of it, and some lie between.", "The hybrid's gaps of these glasses can miss those of real films by about 2 eV either way. Silica's is 9.9 eV against a measured 8.9 (Afanas'ev and Stesmans, 2000)."], "quench_ps": 13.8, "partly_crystallised": false, "density_g_cm3": 4.654, "optical_permittivity_zz": 2.95, "gap_ev": {"r2scan": 4.39, "hse06": 5.497, "dielectric_dependent_pbe0": 7.126, "dielectric_dependent_pbe0_with_vibrations": 6.764}, "cations": {"Si": {"anions_around": 4.0, "median_bond_angstrom": 1.624}, "Ta": {"anions_around": 5.5, "median_bond_angstrom": 1.935}}, "largest_force_left_ev_angstrom": 0.045, "structure_from_learned_potential": {"lattice_angstrom": [[11.727, 0.0, 0.0], [0.0, 11.727, 0.0], [0.0, 0.0, 11.727]], "sites_fractional": [["O", 0.1274, 0.7604, 0.0421], ["Si", 0.8528, 0.1553, 0.3335], ["Ta", 0.35, 0.4772, 0.7973], ["Si", 0.9531, 0.4456, 0.0102], ["O", 0.9745, 0.8276, 0.9005], ["O", 0.891, 0.394, 0.5431], ["O", 0.1639, 0.1061, 0.4597], ["Si", 0.8176, 0.0073, 0.135], ["Si", 0.131, 0.0878, 0.7399], ["O", 0.2226, 0.3611, 0.1192], ["O", 0.2455, 0.5401, 0.6895], ["O", 0.6367, 0.4257, 0.4932], ["Si", 0.8082, 0.0754, 0.8753], ["Ta", 0.2287, 0.2646, 0.9925], ["O", 0.5067, 0.7898, 0.9344], ["O", 0.6938, 0.8761, 0.3345], ["O", 0.8871, 0.7748, 0.3594], ["O", 0.4798, 0.9987, 0.9832], ["Ta", 0.1393, 0.6556, 0.6437], ["O", 0.0225, 0.3345, 0.9595], ["Ta", 0.5643, 0.9377, 0.8559], ["Si", 0.7857, 0.7982, 0.2662], ["O", 0.4577, 0.6285, 0.7708], ["O", 0.3622, 0.4761, 0.313], ["O", 0.2519, 0.7153, 0.5463], ["O", 0.8714, 0.9922, 0.7871], ["O", 0.9964, 0.6625, 0.2066], ["O", 0.8412, 0.0432, 0.007], ["O", 0.9914, 0.9442, 0.4931], ["Si", 0.7782, 0.5431, 0.835], ["O", 0.8355, 0.8709, 0.1592], ["O", 0.8581, 0.6263, 0.506], ["Ta", 0.5197, 0.6343, 0.947], ["O", 0.5606, 0.6114, 0.1035], ["O", 0.8453, 0.4662, 0.9287], ["O", 0.261, 0.1162, 0.7008], ["O", 0.2018, 0.5901, 0.1579], ["Si", 0.3636, 0.031, 0.6564], ["O", 0.3043, 0.9063, 0.6362], ["O", 0.3331, 0.1845, 0.3399], ["O", 0.2992, 0.8956, 0.4082], ["O", 0.0383, 0.1054, 0.6389], ["Ta", 0.8488, 0.8264, 0.7967], ["O", 0.4475, 0.57, 0.5441], ["O", 0.4599, 0.7891, 0.5232], ["O", 0.8412, 0.66, 0.8072], ["Si", 0.0354, 0.0758, 0.5037], ["O", 0.7662, 0.4695, 0.7179], ["O", 0.3926, 0.5375, 0.9507], ["Si", 0.3276, 0.8273, 0.5244], ["O", 0.5682, 0.8289, 0.7243], ["O", 0.9183, 0.4084, 0.1375], ["Ta", 0.481, 0.4649, 0.4423], ["O", 0.2527, 0.3608, 0.8654], ["O", 0.8056, 0.8343, 0.6312], ["O", 0.343, 0.0027, 0.1993], ["O", 0.7045, 0.457, 0.1886], ["O", 0.739, 0.0934, 0.384], ["O", 0.4612, 0.0188, 0.7527], ["Si", 0.0882, 0.647, 0.103], ["O", 0.1242, 0.9641, 0.7952], ["O", 0.1824, 0.1156, 0.037], ["O", 0.0961, 0.1818, 0.8373], ["O", 0.6531, 0.5694, 0.8869], ["O", 0.1063, 0.5263, 0.3511], ["Ta", 0.2221, 0.4602, 0.2505], ["Ta", 0.9246, 0.8012, 0.5323], ["Ta", 0.9743, 0.6137, 0.3608], ["Ta", 0.2357, 0.2603, 0.4566], ["O", 0.0406, 0.5289, 0.6234], ["O", 0.1785, 0.7219, 0.7947], ["Si", 0.0126, 0.3941, 0.6116], ["O", 0.7181, 0.8527, 0.8801], ["O", 0.6634, 0.6315, 0.604], ["Si", 0.6601, 0.0078, 0.3094], ["O", 0.8622, 0.203, 0.8576], ["Si", 0.8237, 0.4071, 0.2376], ["O", 0.4528, 0.393, 0.7327], ["O", 0.3984, 0.0727, 0.5285], ["O", 0.8643, 0.4946, 0.3362], ["Si", 0.9837, 0.2642, 0.8435], ["O", 0.1211, 0.3249, 0.559], ["O", 0.0348, 0.5555, 0.0128], ["Ta", 0.528, 0.7002, 0.6431], ["O", 0.3711, 0.3465, 0.4904], ["O", 0.817, 0.2815, 0.2915], ["O", 0.5617, 0.5568, 0.3274], ["O", 0.1668, 0.3262, 0.3348], ["O", 0.8965, 0.0809, 0.2239], ["O", 0.671, 0.0648, 0.8578], ["Ta", 0.3739, 0.0353, 0.3635], ["O", 0.5291, 0.0246, 0.3389], ["O", 0.372, 0.2006, 0.0054], ["O", 0.948, 0.1568, 0.4328], ["Ta", 0.7649, 0.5008, 0.5607], ["Ta", 0.1356, 0.8359, 0.8954], ["Si", 0.6357, 0.5766, 0.214], ["O", 0.9839, 0.3484, 0.7378], ["O", 0.2649, 0.9149, 0.9651], ["O", 0.6859, 0.0334, 0.1751], ["O", 0.0073, 0.7685, 0.67], ["O", 0.0541, 0.7006, 0.4777], ["O", 0.7299, 0.6785, 0.2299], ["Ta", 0.3336, 0.0355, 0.0445]]}, "structure_after_r2scan": {"lattice_angstrom": [[11.605, -0.136, 0.054], [-0.136, 11.847, -0.002], [0.054, -0.002, 11.67]], "sites_fractional": [["O", 0.1314, 0.7573, 0.0391], ["Si", 0.8519, 0.1583, 0.3345], ["Ta", 0.3491, 0.4792, 0.7957], ["Si", 0.9506, 0.4446, 0.01], ["O", 0.9712, 0.8245, 0.9036], ["O", 0.8882, 0.3931, 0.5432], ["O", 0.1649, 0.1077, 0.4598], ["Si", 0.825, 0.0086, 0.1357], ["Si", 0.1299, 0.0873, 0.7412], ["O", 0.2218, 0.3595, 0.1138], ["O", 0.2439, 0.5405, 0.6892], ["O", 0.6344, 0.4274, 0.4922], ["Si", 0.8116, 0.0703, 0.8757], ["Ta", 0.222, 0.2627, 0.9876], ["O", 0.5002, 0.79, 0.9378], ["O", 0.6967, 0.8736, 0.3334], ["O", 0.8911, 0.7736, 0.3598], ["O", 0.4766, 0.999, 0.9879], ["Ta", 0.1408, 0.6555, 0.6429], ["O", 0.018, 0.3333, 0.9599], ["Ta", 0.5607, 0.9353, 0.8609], ["Si", 0.7917, 0.7993, 0.2656], ["O", 0.4557, 0.6316, 0.7706], ["O", 0.3648, 0.4752, 0.3079], ["O", 0.2571, 0.7139, 0.5458], ["O", 0.8716, 0.987, 0.786], ["O", 0.9999, 0.6608, 0.2054], ["O", 0.8509, 0.0419, 0.0063], ["O", 0.9913, 0.9461, 0.4943], ["Si", 0.7752, 0.541, 0.8361], ["O", 0.8469, 0.8752, 0.1619], ["O", 0.8602, 0.627, 0.5082], ["Ta", 0.5174, 0.6355, 0.9489], ["O", 0.5615, 0.6135, 0.1045], ["O", 0.8415, 0.4654, 0.9301], ["O", 0.2629, 0.1131, 0.7029], ["O", 0.2056, 0.5873, 0.1533], ["Si", 0.3653, 0.0287, 0.6588], ["O", 0.3047, 0.9043, 0.6386], ["O", 0.3405, 0.1871, 0.3453], ["O", 0.2972, 0.8968, 0.4107], ["O", 0.0379, 0.1081, 0.6405], ["Ta", 0.8451, 0.8229, 0.7991], ["O", 0.4459, 0.5745, 0.5428], ["O", 0.4648, 0.7942, 0.5224], ["O", 0.8406, 0.6577, 0.8075], ["Si", 0.0339, 0.0776, 0.5047], ["O", 0.7637, 0.4677, 0.7187], ["O", 0.3902, 0.5367, 0.9517], ["Si", 0.3309, 0.8287, 0.5249], ["O", 0.569, 0.8294, 0.7264], ["O", 0.9163, 0.4097, 0.1392], ["Ta", 0.4809, 0.4697, 0.4417], ["O", 0.2488, 0.3626, 0.8628], ["O", 0.8056, 0.8295, 0.6321], ["O", 0.3341, 0.0089, 0.2016], ["O", 0.7019, 0.4585, 0.1915], ["O", 0.7371, 0.0913, 0.3824], ["O", 0.4615, 0.0166, 0.7567], ["Si", 0.0919, 0.6437, 0.1004], ["O", 0.1183, 0.9644, 0.7948], ["O", 0.1751, 0.1162, 0.0406], ["O", 0.0977, 0.1836, 0.8385], ["O", 0.6491, 0.568, 0.8874], ["O", 0.1063, 0.5231, 0.3474], ["Ta", 0.2236, 0.4581, 0.2457], ["Ta", 0.9271, 0.8004, 0.5331], ["Ta", 0.9776, 0.6136, 0.3606], ["Ta", 0.2349, 0.2634, 0.4539], ["O", 0.0387, 0.5295, 0.6215], ["O", 0.1802, 0.723, 0.7933], ["Si", 0.0109, 0.3952, 0.6102], ["O", 0.7161, 0.8479, 0.886], ["O", 0.6638, 0.6305, 0.6069], ["Si", 0.6608, 0.0027, 0.3072], ["O", 0.8624, 0.1982, 0.8528], ["Si", 0.8206, 0.4083, 0.2409], ["O", 0.4528, 0.3979, 0.7306], ["O", 0.4038, 0.0696, 0.531], ["O", 0.8611, 0.496, 0.34], ["Si", 0.9837, 0.2639, 0.8421], ["O", 0.1185, 0.3274, 0.5556], ["O", 0.0357, 0.5534, 0.0098], ["Ta", 0.5292, 0.7024, 0.6418], ["O", 0.3696, 0.3514, 0.4916], ["O", 0.8141, 0.2832, 0.295], ["O", 0.564, 0.5652, 0.3294], ["O", 0.1668, 0.3234, 0.3298], ["O", 0.8999, 0.0889, 0.2233], ["O", 0.6728, 0.0586, 0.8634], ["Ta", 0.3729, 0.0369, 0.3658], ["O", 0.5276, 0.0166, 0.3345], ["O", 0.3664, 0.1992, 0.9953], ["O", 0.9468, 0.1576, 0.435], ["Ta", 0.7646, 0.5011, 0.5611], ["Ta", 0.1335, 0.8354, 0.8936], ["Si", 0.6383, 0.5797, 0.2136], ["O", 0.9862, 0.3492, 0.7381], ["O", 0.2607, 0.9203, 0.9625], ["O", 0.6901, 0.0278, 0.1725], ["O", 0.0101, 0.7677, 0.6691], ["O", 0.0588, 0.7014, 0.4754], ["O", 0.737, 0.68, 0.2249], ["Ta", 0.3281, 0.0395, 0.0458]]}, "run_times": ["r²SCAN and HSE06 on the channel in our DFT code, 2 runs (3 to 12 atoms): 17 to 235 s each on 16 vCPUs (AMD EPYC, Intel Xeon).", "melt, quench and vibrations of the glass with PET-MAD, 6 runs (104 atoms): 1,718 to 2,191 s each on 4 vCPUs (AMD EPYC).", "r²SCAN relaxation of the glass in our DFT code, 6 runs (104 atoms): 182 to 539 s each on 16 vCPUs (AMD EPYC, Intel Xeon).", "levels of the glass in our DFT code, once with HSE06 and twice with dielectric-dependent PBE0, 6 runs (104 atoms): 229 to 577 s each on 16 vCPUs (AMD EPYC, Intel Xeon).", "melt and quench of the film with PET-MAD, 16 runs (155 atoms): 921 to 2,681 s each on 4 vCPUs (AMD EPYC, Intel Xeon).", "relaxation of the sheet on the film with PET-MAD and D3, 16 runs (191 atoms): 321 to 770 s each on 4 vCPUs (AMD EPYC, Intel Xeon).", "r²SCAN+rVV10 relaxation of the stack in our DFT code, 16 runs (191 atoms): 99 to 500 s each on 16 vCPUs (AMD EPYC, Intel Xeon)."]}